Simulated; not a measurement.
{"property": "how strain changes a hop's barrier", "host": "fluorite-type CoSi2", "formula": "CoSi2", "defect": "an interstitial O", "symbol": "O_i", "method": "Plane-wave PAW DFT, in a supercell of 96 sites with 5×5×5 k-points, Methfessel–Paxton smearing of 0.2 eV and the defect's own symmetry, at 0 K and without vibrations, dispersion or spin–orbit coupling. The starts are the lowest form and the highest saddle of the lowest path for long-range travel that a search with elastic bands had found in r²SCAN, without strain and with an older build. PBEsol relaxed the atoms to 0.005 eV/Å without strain, and to 0.01 at each strain of the series. The saddle, to twice those forces, came from a minimum-mode search on 2×2×2 k-points that tested its curvature and order once but not its ends, and was mostly followed by relaxations across that mode and our own Newton steps along it. r²SCAN and RPBE each moved the atoms again, without strain. Each method has its own lattice and elastic constants, and its cutoff's middle is 510 eV in PBEsol, 570 eV in r²SCAN and 510 eV in RPBE. Each relaxed cell was searched for lower electronic states of that symmetry. A strained one starts from the unstrained structure and magnetic order, so another form may come lower under strain. Dipoles come from the stress less the perfect supercell's, averaged over the defect's own symmetry.", "known_error": "This kind missed its check against measurements. The main methods missed five measured migration volumes, all small and four of them in metals, by 93% of their mean size on average, and one in its sign. PBEsol came within 15% on average of ten activation volumes of diffusion in Cu, Ag, Au and Al, but those are mostly the vacancy's formation. Five interstitials' anisotropies at rest in bcc metals came within 4% on average, though four were measured only as one range. No compound or saddle's anisotropy was checked. The k-mesh suits the barrier and the migration volume, in which its error mostly cancels, but is coarse for each state's own relaxation volume and dipole. ", "definitions": "Strain and stress are positive in tension. The conventional cell's a lies along x and its b in the plane of x and y, and tensors are listed as xx, yy, zz, yz, xz and xy. The elastic dipole is minus the formation energy's slope in the strain, with the atoms' chemical potentials fixed. The relaxation volume is that energy's slope in the pressure, where 1 Å³ is 6.24 meV/GPa. It's the crystal's change of volume at a fixed number of sites. An atom's listed neighbours are only its nearest, and may leave out bonds that are over about a tenth longer. The barrier is the saddle's energy over the lowest form's, which needn't lie beside it, and leaves out the defect's formation. The migration dipole is the saddle's less the mean over the lowest form's orientations, and a positive migration volume means that pressure raises the barrier. Under biaxial strain the crystal is a film on the named plane with a free face, and under uniaxial stress a bar along the named direction with free sides, both by linear elasticity. Slopes are for the printed orientation under each equivalent plane or direction. The series takes at each sign the one that lowers the energy most, as if the defect could turn, and does so for the form and the saddle separately, so it gives the easiest copy of this hop, which needn't be enough for long-range travel. The barrier's slopes hold only while a strain splits the lowest form's orientations by less than kT.", "notes": [], "host_crystal": {"space_group": "Fm-3m", "a_b_c_Å": {"PBEsol": [5.312, 5.312, 5.312], "r²SCAN": [5.315, 5.315, 5.315], "RPBE": [5.391, 5.391, 5.391]}, "volume_per_atom_Å3": {"PBEsol": 12.49, "r²SCAN": 12.51, "RPBE": 13.05}, "bulk_modulus_GPa": {"PBEsol": 194, "r²SCAN": 197, "RPBE": 171}, "elastic_constants_in_PBEsol_GPa": {"C11": 263, "C12": 160, "C44": 96}}, "lowest_form": {"structure_in_PBEsol": {"point_group_within_0.04_Å": "mmm", "in_words": "One O lies between the sites, with 2 Si at 1.66 Å and 2 Co at 1.98 Å. The host's other largest moves are Si by 0.33 Å and Si by 0.33 Å.", "nearest_atoms_Å": ["O 0.00 0.00 0.00", "Si 0.00 0.00 -1.66", "Si 0.00 0.00 1.66", "Co 1.40 1.40 0.00", "Co -1.40 -1.40 0.00"]}, "Bader_charges_and_volumes_in_PBEsol": "O -1.65 e and 10.0 Å³; the perfect host's Co -1.17 e and 13.5 Å³; the perfect host's Si +0.59 e and 12.0 Å³", "elastic_dipole_eV": {"PBEsol": [9.9, 9.9, 17.0, 0.0, 0.0, 1.9], "r²SCAN": [10.3, 10.3, 17.0, 0.0, 0.0, 2.3], "RPBE": [9.9, 9.9, 16.1, 0.0, 0.0, 2.3]}, "relaxation_volume_Å3": {"PBEsol": 10.1, "r²SCAN": 10.2, "RPBE": 11.2}}, "saddle": {"structure_in_PBEsol": {"point_group_within_0.04_Å": "m", "in_words": "One O lies between the sites, with 1 Si at 1.69 Å, 1 Co at 1.85 Å and 2 Si at 2.02 Å. The host's other largest moves are Si by 0.56 Å.", "nearest_atoms_Å": ["O 0.00 0.00 0.00", "Si 0.17 -1.19 1.19", "Co -1.66 0.58 -0.58", "Si -0.08 -0.87 -1.82", "Si -0.08 1.82 0.87"]}, "Bader_charges_and_volumes_in_PBEsol": "O -1.54 e and 10.0 Å³", "elastic_dipole_eV": {"PBEsol": [13.2, 11.6, 11.6, -3.4, 2.7, -2.7], "r²SCAN": [14.3, 11.9, 11.9, -4.0, 2.9, -2.9], "RPBE": [13.3, 11.4, 11.4, -3.4, 2.6, -2.6]}, "relaxation_volume_Å3": {"PBEsol": 10.0, "r²SCAN": 10.3, "RPBE": 11.3}}, "hop": {"largest_moves_between_its_ends": "O by (0.0, -1.3, -1.3) Å", "barrier_eV": {"PBEsol": 0.89, "r²SCAN": 1.16, "RPBE": 0.89}, "migration_dipole_eV": {"PBEsol": [0.9, -0.7, -0.7, -3.4, 2.7, -2.7], "r²SCAN": [1.7, -0.6, -0.6, -4.0, 2.9, -2.9], "RPBE": [1.4, -0.5, -0.5, -3.4, 2.6, -2.6]}, "migration_volume_Å3": {"PBEsol": -0.1, "r²SCAN": 0.2, "RPBE": 0.1}, "slopes_of_the_barrier": {"meV_per_%_of_biaxial_strain": {"(0 0 1), (0 1 0)": {"PBEsol": -11, "r²SCAN": -19, "RPBE": -15}, "(1 0 0)": {"PBEsol": 25, "r²SCAN": 33, "RPBE": 28}}, "meV_per_%_of_strain_under_uniaxial_stress": {"[1 0 0]": {"PBEsol": -14, "r²SCAN": -22, "RPBE": -18}, "[0 1 0], [0 0 1]": {"PBEsol": 8, "r²SCAN": 10, "RPBE": 8}}}, "classical_rates_with_an_assumed_prefactor_of_1e13_per_s": {"at_400_°C": {"log10_of_hops_per_s": {"PBEsol": 6.4, "r²SCAN": 4.4, "RPBE": 6.3}, "factor_at_1_GPa_of_pressure": {"PBEsol": 1.0, "r²SCAN": 0.98, "RPBE": 0.99}, "range_of_the_methods_in_decades": 2.0}}}, "agreement_of_the_methods": "Each of the defect's volumes and slopes has 3 methods. Of the 6 that aren't close to zero, they agree on every sign, and their range is a median 24% of the largest size.", "series_in_PBEsol": {"hydrostatic_pressure": {"volume_change_%": [-1.5, 0.0, 1.5], "pressure_GPa": [3.02, 0.0, -2.81], "lowest_form": {"mean_distance_from_O_to_its_2_nearest_Si_Å": [1.651, 1.657, 1.663]}, "saddle": {"mean_distance_from_O_to_its_1_nearest_Si_Å": [1.686, 1.69, 1.693]}, "barrier_eV": [0.883, 0.886, 0.887]}, "biaxial_strain_on_(0 0 1)_unless_another_is_named": {"strain_%": [-2.0, -1.0, 0.0, 1.0, 2.0], "stress_GPa": [-4.57, -2.27, 0.0, 2.28, 4.63], "volume_change_per_unit_strain": 0.78, "lowest_form": {"plane": ["(0 0 1)", "(0 0 1)", null, "(0 1 0)", "(0 1 0)"], "mean_distance_from_O_to_its_2_nearest_Si_Å": [1.675, 1.666, 1.657, 1.666, 1.675]}, "saddle": {"plane": ["(1 0 0)", "(1 0 0)", null, "(0 0 1)", "(0 0 1)"], "mean_distance_from_O_to_its_1_nearest_Si_Å": [1.688, 1.689, 1.69, 1.693, 1.695]}, "barrier_eV": [1.001, 0.955, 0.886, 0.918, 0.93]}, "uniaxial_stress_along_[1 0 0]_unless_another_is_named": {"strain_%": [-1.0, 0.0, 1.0], "stress_GPa": [-1.47, 0.0, 1.36], "volume_change_per_unit_strain": 0.24, "lowest_form": {"direction": ["[1 0 0]", null, "[0 0 1]"], "mean_distance_from_O_to_its_2_nearest_Si_Å": [1.66, 1.657, 1.665]}, "saddle": {"direction": ["[0 1 0]", null, "[1 0 0]"], "mean_distance_from_O_to_its_1_nearest_Si_Å": [1.69, 1.69, 1.692]}, "barrier_eV": [0.909, 0.886, 0.93]}}, "run_times": ["PBEsol relaxation and search for lower states of the perfect supercell, in the DFT code (96 atoms): 74 s on 16 vCPUs (AMD EPYC).", "PBEsol relaxation and search for lower states, in the DFT code (97 atoms): 238 s on 16 vCPUs (AMD EPYC).", "PBEsol relaxations and searches for lower states under strain of the perfect supercell, in the DFT code, 7 runs (96 atoms): 118 to 573 s each on 16 vCPUs (AMD EPYC).", "PBEsol relaxations and searches for lower states under strain, in the DFT code, 3 runs (97 atoms): 457 to 971 s each on 16 vCPUs (AMD EPYC).", "PBEsol saddle search, in the DFT code (97 atoms): 256 s on 16 vCPUs (AMD EPYC).", "PBEsol saddle search and search for lower states, in the DFT code, in which at least one calculation stopped for want of memory (97 atoms): 272 s on 16 vCPUs (AMD EPYC).", "PBEsol saddle search and search for lower states, in the DFT code (97 atoms): 337 s on 32 vCPUs (AMD EPYC).", "PBEsol saddle searches and searches for lower states under strain, in the DFT code, in which at least one calculation stopped for want of memory, 3 runs (97 atoms): 248 to 333 s each on 16 vCPUs (AMD EPYC).", "PBEsol saddle searches and searches for lower states under strain, in the DFT code, 3 runs (97 atoms): 479 to 1,188 s each on 32 vCPUs (AMD EPYC).", "r²SCAN relaxation and search for lower states of the perfect supercell, in the DFT code (96 atoms): 124 s on 16 vCPUs (AMD EPYC).", "r²SCAN relaxation and search for lower states, in the DFT code (97 atoms): 405 s on 16 vCPUs (AMD EPYC).", "r²SCAN saddle search and search for lower states, in the DFT code, in which at least one calculation stopped for want of memory (97 atoms): 402 s on 16 vCPUs (AMD EPYC).", "r²SCAN saddle search and search for lower states, in the DFT code (97 atoms): 488 s on 32 vCPUs (AMD EPYC).", "RPBE relaxation and search for lower states of the perfect supercell, in the DFT code (96 atoms): 61 s on 16 vCPUs (AMD EPYC).", "RPBE relaxation and search for lower states, in the DFT code (97 atoms): 330 s on 16 vCPUs (AMD EPYC).", "RPBE saddle search and search for lower states, in the DFT code, in which at least one calculation stopped for want of memory (97 atoms): 187 s on 16 vCPUs (AMD EPYC).", "RPBE saddle search and search for lower states, in the DFT code (97 atoms): 338 s on 32 vCPUs (AMD EPYC)."]}